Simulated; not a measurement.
{"material": "amorphous Si₈₁Al₁₂B₇ oxide", "family": "silicate glasses and oxynitrides", "design": {"base": "Si", "second": "Al", "second_percent": 12, "third": "B", "third_percent": 7, "fourth": null, "fourth_percent": 0, "nitrogen": 0}, "nominal_atomic_percent": {"Al": 4.13, "B": 2.41, "O": 65.58, "Si": 27.88}, "method": "One cell of this glass, which learned potentials quenched from the melt and DFT then relaxed. One cell's values scatter about the glass's. Springs kept the hot anions from pairing. So fast a quench leaves more disorder than a real glass has, and the composition may really crystallise or unmix. VASP then calculated the cells in r²SCAN+rVV10 at one k-point, without spin. A cell counts as relaxed if no force is over 0.15 eV/Å. A learned potential proposes how the ions follow a strain or a field, and directions in which it slides are pinned. That can leave one cell's modulus a fifth too high. The moduli are Voigt's averages, an upper bound. Neighbours are counted within 1.32 times the cation's usual distance to its three nearest anions, and their means are over the cations. The mean bond length averages each kind of bond's median. The formation energy is from the elements' crystals and molecules, whose runs had their own cutoff and k-meshes, with no correction. The electrons' responses are plain r²SCAN's. The spectrum is of independent electrons on a finer mesh, with the empty bands raised by HSE06's shift. Tauc's line is fitted where α is 30,000 to 200,000 per cm, and no gap is given where it ends well below the cells' lowest transitions. The index is at 633 nm, from ε∞ in a finite field, with that spectrum's dispersion.", "check_against_measurements": {"summary": "Against measurements on dense films and bulk glasses of oxides and oxynitrides, this method's mean error, and its root-mean-square error in a change, were: density 1% low and 5% (45 cases); Young's modulus 18% low and 21% (29 cases); index 1% high and 3% (34 cases); dielectric constant κ 3% low and 37% (76 cases); Tauc gap 13% low and 23% (31 cases, and 1 with no value). Over amorphous materials of all sorts, they were 1% high and 2% for 50 bond lengths, and 1% high and 13% for 53 coordination numbers. No formation energy or thermal conductivity was compared.", "properties": {"density": {"bar": "met", "least_change_taken_as_resolved": "12%"}, "Young's modulus": {"bar": "missed, with an error in a change of 21% (23% among films), against a bar of 11% and 64% for predicting no change", "least_change_taken_as_resolved": "26%"}, "refractive index": {"bar": "missed, with an error in a change of 4.1% among films, against a bar of 3.5% and 19% for predicting no change", "least_change_taken_as_resolved": "7%"}, "dielectric constant κ": {"bar": "missed, with an error in a change of 37% (45% among films), against a bar of 15% and 90% for predicting no change", "least_change_taken_as_resolved": "57%"}, "Tauc gap": {"bar": "missed, with an error in a change of 23%, against a bar of 9% and 39% for predicting no change", "least_change_taken_as_resolved": "26%"}, "mean bond length": {"bar": "missed, with an error in a change of 2.7% among films, against a bar of 2% and 22% for predicting no change", "least_change_taken_as_resolved": "4%"}, "mean coordination number": {"bar": "missed, with an error in a change of 13% (15% among films), against a bar of 10% and 69% for predicting no change", "least_change_taken_as_resolved": "17%"}}}, "atoms_in_the_cell": {"Al": 4, "B": 2, "O": 65, "Si": 28}, "density_g_per_cm3": 2.161, "youngs_modulus_gpa": 56.343, "mean_coordination": 3.941, "mean_bond_length_angstrom": 1.619, "formation_energy_ev_per_atom": -2.957, "static_dielectric_constant": 3.738, "refractive_index": 1.456, "tauc_gap_ev": 7.502, "bulk_modulus_gpa": 31.994, "shear_modulus_gpa": 23.35, "electronic_dielectric_constant": 2.1, "hse06_gap_between_levels_at_gamma_ev": 6.78, "failures": [], "structure_from_the_learned_potential": {"cubic_cell_side_angstrom": 11.472, "positions_angstrom": {"Al": [[8.552, 4.491, 7.278], [7.804, 4.784, 4.313], [5.905, 0.425, 7.398], [0.916, 0.444, 6.215]], "B": [[7.505, 5.41, 11.238], [0.525, 4.463, 10.121]], "O": [[3.064, 8.647, 0.898], [5.735, 1.502, 6.118], [9.823, 0.686, 8.614], [10.507, 2.611, 1.713], [3.887, 10.085, 5.589], [6.247, 10.16, 6.628], [4.323, 2.614, 4.169], [2.157, 1.879, 5.822], [4.209, 9.055, 8.032], [4.79, 0.022, 8.62], [1.402, 3.468, 9.774], [0.27, 4.138, 5.617], [4.213, 6.985, 10.765], [6.607, 5.994, 4.584], [0.487, 4.721, 2.308], [2.726, 9.22, 3.408], [10.379, 7.686, 9.25], [1.519, 2.693, 0.796], [4.765, 3.954, 6.282], [7.238, 10.169, 2.222], [10.517, 0.05, 0.931], [5.2, 3.007, 8.693], [1.326, 10.561, 5.25], [7.939, 7.652, 2.388], [8.42, 6.242, 0.312], [5.992, 2.074, 10.996], [10.17, 8.986, 0.203], [5.164, 7.742, 6.019], [7.674, 8.189, 5.587], [3.094, 0.35, 3.787], [2.53, 10.384, 9.579], [11.212, 1.518, 5.456], [8.862, 0.801, 2.819], [9.375, 5.309, 8.547], [3.432, 1.963, 10.517], [11.076, 6.383, 6.937], [9.192, 5.033, 5.621], [8.604, 5.122, 2.817], [8.046, 10.664, 4.664], [6.573, 5.9, 10.374], [1.002, 0.181, 7.863], [1.604, 2.682, 3.692], [6.891, 3.346, 4.625], [1.454, 7.165, 2.411], [0.761, 9.637, 1.702], [5.713, 8.284, 1.059], [11.235, 6.311, 4.304], [11.457, 10.033, 9.665], [4.514, 4.33, 10.86], [8.42, 1.595, 0.438], [4.66, 5.556, 8.551], [8.854, 9.833, 9.6], [8.193, 2.685, 9.618], [8.908, 2.782, 7.145], [6.894, 4.739, 7.469], [7.542, 0.521, 8.188], [0.419, 5.541, 9.307], [4.768, 9.583, 10.534], [5.869, 8.44, 3.676], [7.511, 4.105, 0.187], [8.893, 10.067, 7.02], [1.043, 0.892, 10.397], [9.789, 9.824, 2.746], [11.26, 4.37, 11.287], [10.392, 6.828, 1.899]], "Si": [[4.07, 10.189, 9.211], [10.691, 9.965, 1.397], [10.814, 5.489, 5.613], [8.83, 6.401, 1.874], [4.785, 9.194, 6.557], [4.43, 8.38, 0.087], [2.92, 1.871, 4.284], [0.749, 2.703, 5.109], [8.838, 10.877, 8.402], [1.858, 2.233, 10.744], [4.759, 2.833, 10.255], [6.334, 7.486, 4.913], [5.38, 4.347, 7.718], [8.686, 1.843, 8.368], [5.511, 2.874, 5.285], [7.511, 2.614, 11.086], [10.657, 6.25, 8.533], [10.246, 9.063, 10.067], [1.988, 8.657, 2.091], [7.755, 9.743, 5.925], [8.483, 10.733, 3.111], [0.167, 6.247, 2.729], [9.617, 1.295, 1.47], [0.22, 3.589, 1.195], [6.678, 8.639, 2.282], [4.974, 5.721, 10.138], [1.123, 11.131, 9.347], [2.717, 10.393, 4.496]]}}, "structure_relaxed_by_dft": {"cubic_cell_side_angstrom": 11.455, "positions_angstrom": {"Al": [[8.533, 4.48, 7.249], [7.803, 4.779, 4.294], [5.89, 0.436, 7.387], [0.893, 0.425, 6.2]], "B": [[7.506, 5.398, 11.211], [0.518, 4.462, 10.108]], "O": [[3.063, 8.629, 0.887], [5.724, 1.497, 6.093], [9.811, 0.692, 8.62], [10.502, 2.604, 1.723], [3.89, 10.081, 5.588], [6.243, 10.147, 6.632], [4.311, 2.605, 4.14], [2.143, 1.864, 5.808], [4.195, 9.05, 8.032], [4.778, 0.034, 8.611], [1.402, 3.472, 9.756], [0.259, 4.129, 5.617], [4.227, 6.98, 10.737], [6.609, 5.987, 4.57], [0.492, 4.713, 2.317], [2.744, 9.196, 3.407], [10.331, 7.688, 9.236], [1.532, 2.697, 0.797], [4.738, 3.941, 6.249], [7.242, 10.166, 2.217], [10.508, 0.044, 0.944], [5.188, 2.99, 8.663], [1.32, 10.524, 5.246], [7.941, 7.649, 2.382], [8.42, 6.24, 0.299], [5.992, 2.063, 10.969], [10.141, 8.971, 0.223], [5.161, 7.728, 6.023], [7.676, 8.166, 5.609], [3.072, 0.342, 3.773], [2.514, 10.379, 9.577], [11.178, 1.505, 5.444], [8.854, 0.808, 2.831], [9.346, 5.305, 8.517], [3.426, 1.946, 10.492], [11.054, 6.39, 6.928], [9.174, 5.03, 5.602], [8.612, 5.118, 2.803], [8.043, 10.642, 4.676], [6.577, 5.876, 10.333], [0.976, 0.176, 7.849], [1.587, 2.681, 3.68], [6.881, 3.345, 4.597], [1.47, 7.148, 2.417], [0.769, 9.613, 1.708], [5.705, 8.269, 1.07], [11.22, 6.311, 4.3], [11.418, 10.022, 9.66], [4.508, 4.319, 10.83], [8.424, 1.584, 0.43], [4.651, 5.546, 8.518], [8.814, 9.836, 9.62], [8.186, 2.693, 9.597], [8.914, 2.778, 7.117], [6.875, 4.703, 7.43], [7.529, 0.532, 8.166], [0.395, 5.544, 9.298], [4.767, 9.585, 10.528], [5.885, 8.445, 3.687], [7.514, 4.096, 0.19], [8.889, 10.05, 7.036], [1.017, 0.902, 10.382], [9.79, 9.814, 2.775], [11.241, 4.359, 11.278], [10.394, 6.828, 1.889]], "Si": [[4.055, 10.187, 9.209], [10.681, 9.945, 1.415], [10.795, 5.488, 5.606], [8.831, 6.401, 1.861], [4.778, 9.181, 6.558], [4.434, 8.37, 0.085], [2.907, 1.865, 4.262], [0.736, 2.692, 5.102], [8.82, 10.87, 8.412], [1.855, 2.231, 10.723], [4.754, 2.817, 10.232], [6.333, 7.476, 4.918], [5.357, 4.331, 7.686], [8.68, 1.851, 8.349], [5.5, 2.867, 5.253], [7.511, 2.607, 11.071], [10.623, 6.255, 8.522], [10.208, 9.054, 10.072], [2.002, 8.639, 2.091], [7.752, 9.724, 5.94], [8.477, 10.724, 3.124], [0.177, 6.241, 2.728], [9.609, 1.291, 1.477], [0.226, 3.582, 1.202], [6.679, 8.636, 2.281], [4.975, 5.71, 10.105], [1.102, 11.118, 9.339], [2.716, 10.368, 4.494]]}}, "run_times": ["melt and quench on the learned potential PET-MAD-S 1.6 (with VASP's single points, to correct its pressure), 6 runs (99 to 101 atoms): 3,811 to 6,598 s each on 4 vCPUs (AMD EPYC, Intel Xeon).", "r²SCAN+rVV10 relaxation in VASP, 6 runs (99 to 101 atoms): 243 to 999 s each on 16 vCPUs (AMD EPYC, Intel Xeon).", "r²SCAN response to a field in VASP, 4 runs (99 to 101 atoms): 670 to 1,862 s each on 16 vCPUs (AMD EPYC, Intel Xeon).", "r²SCAN response to a field in VASP (again, by damped steps, as the Born charges had missed their sum rule), 4 runs (99 to 101 atoms): 1,268 to 2,323 s each on 16 vCPUs (AMD EPYC, Intel Xeon).", "r²SCAN+rVV10 force constants in VASP, 4 runs (99 to 101 atoms): 435 to 704 s each on 16 vCPUs (AMD EPYC, Intel Xeon).", "r²SCAN+rVV10 elastic constants in VASP, 6 runs (99 to 101 atoms): 517 to 1,344 s each on 16 vCPUs (AMD EPYC, Intel Xeon).", "HSE06 levels in VASP, 4 runs (99 to 101 atoms): 112 to 193 s each on 16 vCPUs (AMD EPYC, Intel Xeon).", "r²SCAN optical spectrum in VASP, 4 runs (99 to 101 atoms): 332 to 745 s each on 16 vCPUs (AMD EPYC, Intel Xeon)."]}